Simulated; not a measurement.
{"formula": "BaAgAs", "space_group": "P-6m2", "property": "electronic permittivity and Born charges", "method": {"name": "HSE06 perturbation theory, with the ions held, on the structure from r²SCAN+rVV10", "program": "dft", "known_error": "In our tests of HSE06 on 19 crystals without moments, the electronic permittivity was typically 2% from the measured one, and at worst 35% too low."}, "notes": ["The structure's stability wasn't tested in HSE06."], "caution": "Some of these results are doubtful; see the notes after them.", "structure": {"cell": {"a": 4.594, "c": 13.46}, "sites": [["Ba", "1a", 0, 0, 0], ["Ba", "2g", 0, 0, 0.3342], ["Ag", "1d", "1/3", "2/3", 0.5], ["Ag", "2i", "2/3", "1/3", 0.1669], ["As", "1f", "2/3", "1/3", 0.5], ["As", "2h", "1/3", "2/3", 0.1696]], "relaxed_in": "r²SCAN+rVV10", "starting_structure": "a calculated one from the Alexandria database"}, "values": {"electronic_permittivity": null, "refractive_index": null, "principal_refractive_indices": null, "birefringence": null, "reflectance_below_the_gap": null, "electronic_polarisability_Å3_per_formula_unit": null, "electronic_permittivity_tensor": null, "born_charges_e": null}, "ground_state": {"method": "r²SCAN+rVV10", "program": "dft", "energy_above_hull_meV_per_atom": 9, "magnetic_order": "none"}, "notes_on_the_results": {"notes": ["The numbers that follow are only as calculated, and are too unsure to count as results. The response to a field didn't converge with the k-points of our usual mesh, and no finer one was run. The DFT code puts the error of ε∞ at 3.6.", "Electronic permittivity ε∞, with the ions held: 12.27 in the plane of a and b and 7.92 along c, with a mean of 10.82. Well below the gap and above the vibrations, the mean gives a refractive index of 3.290, and the birefringence is 0.688, with the lower index for a field along c.", "Born charges in e, as means over directions: Ba1 +2.57 (principal values +2.20, +2.20 and +3.33), Ba2 +2.66 (principal values +2.46, +2.46 and +3.07), Ag1 +0.64 (principal values −0.26, +1.10 and +1.10), Ag2 +0.60 (principal values −0.50, +1.14 and +1.14), As1 −3.28 (principal values −3.53, −3.53 and −2.79), As2 −3.23 (principal values −3.49, −3.49 and −2.71).", "Where the gap without exact exchange is narrow or closed, as it is here, HSE06's electronic permittivity can be far off.", "The remaining notes are on the crystal's structure and ground state.", "The crystal lies 9 meV per atom above another structure of this formula, a measured one (COD 7209304) in space group P6_3/mmc.", "In r²SCAN+rVV10, a gap as narrow as this crystal's is often half the real one, or less."]}, "run_times": {"this_property": ["HSE06 single point (9 atoms, 50 k-points): 37 s on 16 vCPUs (Intel Xeon).", "HSE06 DFPT permittivity and Born charges with their ground state (9 atoms, 50 k-points, 400-point k-mesh for the field's response in a reduced basis, 9-point k-mesh for the exact exchange in that response): 21 min on 32 vCPUs (Intel Xeon).", "Together these used 12 vCPU-hours."]}}